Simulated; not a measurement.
{"material": "amorphous Sc₀.₇La₀.₃O₁.₅ on 4H-SiC", "family": "amorphous insulators on GaN and silicon carbide", "design": {"channel": "4H-SiC", "host": "Sc", "guest": "La", "share": 0.3, "nitrogen": 0}, "what": "one cell of amorphous Sc₀.₇La₀.₃O₁.₅", "formula": "La12Sc28O60", "method": "Quenched from the melt with the learned potential PET-MAD, which also gave the vibrations, and relaxed with its cell in r²SCAN (our DFT code). The gap with vibrations is from one snapshot, so its difference from the gap at rest is noisy. A gap is at Γ. It passes over one filled level for every 20 anions, and up to as many empty ones that are spread over fewer than ten atoms. Our DFT code is version 0.2.0, and VASP is version 6.6.1, in our patched build r10. PET-MAD gives forces in two ways, as the gradient of its energy and by a quicker direct prediction, which needn't agree with it. This cell was quenched with the gradient, and the glasses in the method's own check against measurements with the direct forces. The optical permittivity is from r²SCAN in VASP.", "check_against_measurements": {"summary": "Barriers for holes were compared with 18 photoemission values from three groups, mostly of simple oxides on GaN. A change of insulator within one group's values was 0.63 eV off, against 1.03 eV for predicting no change, but among the metal oxides alone it was hardly better than predicting no change. Barriers for electrons failed the same check (1.6 eV off, no better than no change), and oxynitrides, the interface's own dipole and the other properties are unchecked.", "properties": {"barrier for holes": {"bar": "missed, with an error in a change of 0.63 eV, where 0.5 was allowed and predicting no change gives 1.03", "least_change_taken_as_resolved": "0.65 eV"}}, "failed": {"barrier for electrons": "an error in a change of 1.63 eV, against a bar of 0.50 and 1.60 for predicting no change"}}, "known_limit": "Against 12 measured cases on GaN and SiC, ten of this method's conduction edges were within about 0.8 eV, as often high as low. MgO's was about 3 eV too low, and that of an oxide of Al and Ti 1.5 eV too high. So a change in the barrier for electrons between insulators was no better than predicting none.", "caveats": ["By our own rule, a cell is partly crystallised if its cations' strongest Bragg peak is over half a perfect crystal's. Glassy ones have 0.15 to 0.4 of it, and some lie between.", "The hybrid's gaps of these glasses can miss those of real films by about 2 eV either way. Silica's is 9.9 eV against a measured 8.9 (Afanas'ev and Stesmans, 2000), and MgO's barriers on GaN are 2.3 eV for holes and 0.1 for electrons, against a measured 1.2 and 2.8 (Supardan and colleagues, 2019)."], "quench_ps": 13.8, "partly_crystallised": false, "density_g_cm3": 4.462, "optical_permittivity_zz": 4.102, "gap_ev": {"r2scan": 4.296, "hse06": 5.392, "dielectric_dependent_pbe0": 6.086, "dielectric_dependent_pbe0_with_vibrations": 5.903}, "cations": {"La": {"anions_around": 7.0, "median_bond_angstrom": 2.482}, "Sc": {"anions_around": 5.714, "median_bond_angstrom": 2.084}}, "largest_force_left_ev_angstrom": 0.03, "structure_from_learned_potential": {"lattice_angstrom": [[11.325, 0.0, 0.0], [0.0, 11.325, 0.0], [0.0, 0.0, 11.325]], "sites_fractional": [["O", 0.195, 0.6637, 0.5411], ["La", 0.7647, 0.8712, 0.2502], ["Sc", 0.2291, 0.8165, 0.9193], ["O", 0.6887, 0.4908, 0.2772], ["La", 0.0594, 0.8836, 0.4073], ["O", 0.0615, 0.8795, 0.931], ["Sc", 0.8859, 0.7722, 0.9221], ["La", 0.7496, 0.2893, 0.6444], ["O", 0.0334, 0.5509, 0.7099], ["Sc", 0.6578, 0.3317, 0.3531], ["Sc", 0.3936, 0.0479, 0.9337], ["O", 0.9265, 0.3466, 0.7268], ["O", 0.2247, 0.7157, 0.2787], ["O", 0.3573, 0.1979, 0.5566], ["O", 0.6721, 0.2172, 0.211], ["Sc", 0.6842, 0.0338, 0.9931], ["O", 0.5229, 0.1276, 0.0271], ["O", 0.0388, 0.1767, 0.2663], ["Sc", 0.7703, 0.0593, 0.4867], ["O", 0.1395, 0.1358, 0.7083], ["O", 0.4305, 0.4599, 0.7273], ["Sc", 0.5504, 0.8255, 0.4824], ["O", 0.6926, 0.7021, 0.1642], ["O", 0.6236, 0.1224, 0.5974], ["O", 0.3558, 0.1778, 0.8163], ["O", 0.2595, 0.4242, 0.5741], ["O", 0.8376, 0.0853, 0.0841], ["O", 0.1911, 0.3654, 0.7991], ["O", 0.939, 0.4513, 0.9403], ["Sc", 0.4842, 0.0975, 0.4809], ["Sc", 0.4427, 0.8351, 0.7274], ["Sc", 0.3108, 0.5883, 0.1675], ["O", 0.306, 0.9307, 0.7958], ["O", 0.8913, 0.009, 0.3697], ["O", 0.8895, 0.3362, 0.1474], ["O", 0.9715, 0.6598, 0.0271], ["Sc", 0.0627, 0.6988, 0.1701], ["O", 0.3944, 0.0434, 0.3016], ["Sc", 0.5348, 0.1115, 0.199], ["Sc", 0.6555, 0.9987, 0.7228], ["O", 0.1849, 0.9582, 0.241], ["O", 0.5028, 0.2536, 0.3789], ["O", 0.4502, 0.7749, 0.3386], ["Sc", 0.2252, 0.1185, 0.3121], ["La", 0.8326, 0.5571, 0.4398], ["O", 0.2326, 0.0971, 0.0092], ["Sc", 0.8662, 0.5151, 0.7871], ["Sc", 0.8464, 0.1861, 0.2284], ["La", 0.9726, 0.0145, 0.7435], ["O", 0.9624, 0.5737, 0.2577], ["Sc", 0.1805, 0.1964, 0.87], ["Sc", 0.9963, 0.185, 0.4537], ["O", 0.0185, 0.3605, 0.474], ["Sc", 0.0769, 0.3925, 0.6451], ["O", 0.9041, 0.1414, 0.5923], ["O", 0.7506, 0.1034, 0.832], ["Sc", 0.2503, 0.0278, 0.631], ["Sc", 0.3408, 0.8805, 0.2207], ["O", 0.9233, 0.786, 0.75], ["O", 0.0124, 0.1481, 0.9135], ["O", 0.611, 0.9557, 0.1491], ["O", 0.799, 0.9502, 0.6264], ["Sc", 0.325, 0.6694, 0.4244], ["La", 0.5654, 0.7714, 0.0035], ["O", 0.9728, 0.84, 0.2103], ["O", 0.1162, 0.9009, 0.6211], ["La", 0.0498, 0.0186, 0.0818], ["O", 0.6179, 0.8166, 0.6576], ["Sc", 0.5738, 0.6275, 0.2751], ["La", 0.5966, 0.5721, 0.7355], ["Sc", 0.3067, 0.5825, 0.6694], ["La", 0.1283, 0.5299, 0.9256], ["La", 0.8549, 0.2667, 0.9377], ["Sc", 0.0746, 0.7239, 0.657], ["O", 0.6839, 0.7196, 0.4167], ["O", 0.2118, 0.6889, 0.0467], ["O", 0.3873, 0.5244, 0.3437], ["O", 0.4739, 0.6231, 0.1259], ["La", 0.8144, 0.5361, 0.0976], ["O", 0.421, 0.9479, 0.5697], ["O", 0.8043, 0.2294, 0.4041], ["Sc", 0.802, 0.7734, 0.6196], ["O", 0.7603, 0.8759, 0.9769], ["O", 0.7839, 0.5964, 0.6418], ["O", 0.5435, 0.9493, 0.8542], ["O", 0.7154, 0.4088, 0.8081], ["La", 0.0726, 0.3872, 0.2547], ["O", 0.7616, 0.6374, 0.8978], ["O", 0.1965, 0.4656, 0.1144], ["O", 0.6265, 0.9749, 0.4104], ["O", 0.3683, 0.8833, 0.0453], ["Sc", 0.3433, 0.3103, 0.7025], ["O", 0.9396, 0.7399, 0.5086], ["O", 0.4285, 0.6865, 0.5835], ["Sc", 0.3575, 0.3554, 0.4295], ["O", 0.1488, 0.0746, 0.4624], ["O", 0.466, 0.7008, 0.8368], ["O", 0.2111, 0.6863, 0.7888], ["O", 0.6826, 0.4207, 0.5087], ["O", 0.2494, 0.2931, 0.3179]]}, "structure_after_r2scan": {"lattice_angstrom": [[11.224, 0.342, 0.001], [0.342, 11.415, 0.231], [0.001, 0.231, 11.3]], "sites_fractional": [["O", 0.1961, 0.6847, 0.5293], ["La", 0.7734, 0.8584, 0.2799], ["Sc", 0.2401, 0.8047, 0.9061], ["O", 0.694, 0.489, 0.2759], ["La", 0.0715, 0.8726, 0.4072], ["O", 0.0573, 0.8763, 0.919], ["Sc", 0.8786, 0.7741, 0.9173], ["La", 0.7341, 0.2895, 0.6596], ["O", 0.0383, 0.5421, 0.6822], ["Sc", 0.6591, 0.3256, 0.3448], ["Sc", 0.3899, 0.0547, 0.9464], ["O", 0.921, 0.3544, 0.7139], ["O", 0.2281, 0.7062, 0.2714], ["O", 0.3723, 0.214, 0.5617], ["O", 0.6769, 0.2139, 0.1994], ["Sc", 0.6948, 0.0541, 0.0095], ["O", 0.5171, 0.1244, 0.0399], ["O", 0.0401, 0.1731, 0.2708], ["Sc", 0.7721, 0.0541, 0.5001], ["O", 0.1323, 0.1554, 0.6878], ["O", 0.4286, 0.4671, 0.7439], ["Sc", 0.5403, 0.8181, 0.4887], ["O", 0.6981, 0.7092, 0.17], ["O", 0.6262, 0.1148, 0.6097], ["O", 0.3553, 0.1809, 0.819], ["O", 0.2706, 0.4352, 0.5683], ["O", 0.8533, 0.0826, 0.0841], ["O", 0.1904, 0.365, 0.7956], ["O", 0.945, 0.4599, 0.9306], ["Sc", 0.4909, 0.0959, 0.4943], ["Sc", 0.4436, 0.8629, 0.7343], ["Sc", 0.3182, 0.5863, 0.1621], ["O", 0.2878, 0.9428, 0.7915], ["O", 0.8966, 0.0006, 0.3831], ["O", 0.89, 0.3348, 0.1435], ["O", 0.9679, 0.661, 0.0276], ["Sc", 0.063, 0.6878, 0.1706], ["O", 0.395, 0.0344, 0.2918], ["Sc", 0.5406, 0.1072, 0.2129], ["Sc", 0.6722, 0.9975, 0.7545], ["O", 0.1857, 0.9542, 0.2417], ["O", 0.5097, 0.2363, 0.3698], ["O", 0.4488, 0.77, 0.3409], ["Sc", 0.2244, 0.1141, 0.3047], ["La", 0.8301, 0.5415, 0.4443], ["O", 0.2269, 0.1109, 0.0144], ["Sc", 0.875, 0.5191, 0.7709], ["Sc", 0.8543, 0.181, 0.2277], ["La", 0.9747, 0.014, 0.7511], ["O", 0.9591, 0.5691, 0.2611], ["Sc", 0.1776, 0.197, 0.8583], ["Sc", 0.995, 0.1785, 0.4608], ["O", 0.0181, 0.3522, 0.4683], ["Sc", 0.0811, 0.3793, 0.6379], ["O", 0.8917, 0.1423, 0.5985], ["O", 0.7347, 0.136, 0.8407], ["Sc", 0.2361, 0.025, 0.6234], ["Sc", 0.345, 0.8786, 0.2187], ["O", 0.9141, 0.7359, 0.754], ["O", 0.0115, 0.1474, 0.9034], ["O", 0.6355, 0.955, 0.1523], ["O", 0.8066, 0.9408, 0.645], ["Sc", 0.331, 0.657, 0.4181], ["La", 0.5724, 0.7875, 0.0063], ["O", 0.9778, 0.8343, 0.2125], ["O", 0.1019, 0.902, 0.6253], ["La", 0.0574, 0.0069, 0.0742], ["O", 0.6128, 0.816, 0.6616], ["Sc", 0.5769, 0.6302, 0.275], ["La", 0.5881, 0.5863, 0.7582], ["Sc", 0.3072, 0.5861, 0.6626], ["La", 0.1325, 0.5298, 0.9241], ["La", 0.8583, 0.2792, 0.939], ["Sc", 0.067, 0.7179, 0.6508], ["O", 0.6818, 0.7156, 0.4216], ["O", 0.2139, 0.6872, 0.0394], ["O", 0.4003, 0.5158, 0.3348], ["O", 0.4794, 0.6369, 0.1246], ["La", 0.8128, 0.5406, 0.0959], ["O", 0.4082, 0.95, 0.5652], ["O", 0.8064, 0.221, 0.398], ["Sc", 0.7937, 0.7671, 0.6165], ["O", 0.7579, 0.911, 0.9175], ["O", 0.766, 0.5927, 0.6392], ["O", 0.5277, 0.9596, 0.8505], ["O", 0.7204, 0.4229, 0.8214], ["La", 0.0715, 0.3809, 0.2529], ["O", 0.7349, 0.6599, 0.9163], ["O", 0.1942, 0.4737, 0.1196], ["O", 0.6285, 0.9711, 0.4209], ["O", 0.3654, 0.8877, 0.0435], ["Sc", 0.3522, 0.3186, 0.7072], ["O", 0.9315, 0.7393, 0.5044], ["O", 0.4349, 0.6761, 0.5762], ["Sc", 0.363, 0.3481, 0.4266], ["O", 0.1557, 0.0662, 0.4592], ["O", 0.4414, 0.7261, 0.8469], ["O", 0.2019, 0.6792, 0.7829], ["O", 0.6783, 0.4067, 0.5013], ["O", 0.2526, 0.2853, 0.321]]}, "run_times": ["r²SCAN and HSE06 on the channel's crystal in our DFT code (8 atoms): 8 s on 16 vCPUs (Intel Xeon).", "melt and quench of the insulator on the channel with PET-MAD, 10 runs (280 atoms): 699 to 2,310 s each on 16 vCPUs (AMD EPYC, Intel Xeon).", "r²SCAN relaxation of the stack in our DFT code, 10 runs (376 atoms): 178 to 380 s each on 16 vCPUs (AMD EPYC, Intel Xeon).", "melt, quench and vibrations of the glass with PET-MAD, on its energy's gradient, 6 runs (100 atoms): 1,749 to 1,962 s each on 4 vCPUs (Intel Xeon).", "r²SCAN relaxation of the glass in our DFT code, 6 runs (100 atoms): 109 to 480 s each on 16 vCPUs (AMD EPYC).", "levels of the glass in our DFT code, once with HSE06 and twice with dielectric-dependent PBE0, 6 runs (100 atoms): 213 to 398 s each on 16 vCPUs (AMD EPYC, Intel Xeon)."]}